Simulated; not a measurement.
{"property": "how strain changes a point defect's energies", "host": "hcp Ru", "formula": "Ru", "defect": "Pd on a site of Ru", "symbol": "Pd_Ru", "method": "Plane-wave PAW DFT, in a supercell of 96 sites with 6×6×6 k-points, Methfessel–Paxton smearing of 0.2 eV and the defect's own symmetry, at 0 K and without vibrations, dispersion or spin–orbit coupling. It started on that site and was rattled and relaxed, and no other site was searched. PBEsol relaxed the atoms to 0.005 eV/Å without strain, and to 0.01 at each strain of the series. r²SCAN and RPBE each moved the atoms again, without strain. Each method has its own lattice and elastic constants, and its cutoff's middle is 390 eV in PBEsol, 450 eV in r²SCAN and 390 eV in RPBE. Each relaxed cell was searched for lower electronic states of that symmetry. A strained one starts from the unstrained structure and magnetic order, so another form may come lower under strain. Dipoles come from the stress less the perfect supercell's, averaged over the defect's own symmetry.", "known_error": "On about 4×4×4 k-points the main method (PBEsol, or RPBE in Fe, Co and Ni) missed 63 measured volumes of solutes and vacancies in elemental metals by just over 25% of their mean size on average, with every clear sign right, which narrowly fails a mark that was set beforehand. It was worst in iron and for both vacancies that were checked, whose contractions came out about twice the measured ones. No compound was checked. The series' departures from straight lines depend on the k-mesh, and are unsure.", "definitions": "Strain and stress are positive in tension. The conventional cell's a lies along x and its b in the plane of x and y, and tensors are listed as xx, yy, zz, yz, xz and xy. The elastic dipole is minus the formation energy's slope in the strain, with the atoms' chemical potentials fixed. The relaxation volume is that energy's slope in the pressure, where 1 Å³ is 6.24 meV/GPa. It's the crystal's change of volume at a fixed number of sites. An atom's listed neighbours are only its nearest, and may leave out bonds that are over about a tenth longer. Under biaxial strain the crystal is a film on the named plane with a free face, and under uniaxial stress a bar along the named direction with free sides, both by linear elasticity.", "notes": ["In this host the slopes under biaxial strain or uniaxial stress may depend on the k-mesh. In three of eight repeats on a finer k-mesh in non-cubic metals, a single defect's slope under biaxial strain or uniaxial stress moved by 12 to 17%, while its volume held."], "host_crystal": {"space_group": "P6_3/mmc", "a_b_c_Å": {"PBEsol": [2.691, 2.691, 4.247], "r²SCAN": [2.704, 2.704, 4.262], "RPBE": [2.734, 2.734, 4.312]}, "volume_per_atom_Å3": {"PBEsol": 13.32, "r²SCAN": 13.49, "RPBE": 13.96}, "bulk_modulus_GPa": {"PBEsol": 347, "r²SCAN": 338, "RPBE": 296}, "elastic_constants_in_PBEsol_GPa": {"C11": 630, "C12": 203, "C13": 189, "C33": 711, "C44": 209, "C66": 214}}, "structure_in_PBEsol": {"point_group_within_0.04_Å": "-6m2", "in_words": "One Pd has 12 Ru at 2.66 to 2.71 Å, and lies on a site of Ru, which in the perfect crystal has 12 neighbours at a mean 2.66 Å.", "nearest_atoms_Å": ["Pd 0.00 0.00 0.00", "Ru 1.35 -0.78 2.15", "Ru 1.35 -0.78 -2.15", "Ru 0.00 1.56 2.15", "Ru -1.35 -0.78 2.15", "Ru 0.00 1.56 -2.15", "Ru -1.35 -0.78 -2.15", "Ru -1.35 2.35 0.00", "Ru -2.71 0.00 0.00", "Ru 1.36 -2.34 0.00", "Ru 2.71 0.00 0.00", "Ru -1.36 -2.34 0.00", "Ru 1.35 2.35 0.00"]}, "Bader_charges_and_volumes_in_PBEsol": "Pd -0.27 e and 13.7 Å³", "elastic_dipole_eV": {"PBEsol": [1.9, 1.9, 2.9, 0.0, 0.0, 0.0], "r²SCAN": [2.0, 2.0, 3.2, 0.0, 0.0, 0.0], "RPBE": [2.2, 2.2, 3.3, 0.0, 0.0, 0.0]}, "relaxation_volume_Å3": {"PBEsol": 1.0, "r²SCAN": 1.1, "RPBE": 1.4}, "slopes_of_the_formation_energy": {"meV_per_%_of_biaxial_strain": {"(0 0 1)": {"PBEsol": -22, "r²SCAN": -23, "RPBE": -28}}, "meV_per_%_of_strain_under_uniaxial_stress": {"[1 0 0]": {"PBEsol": -8, "r²SCAN": -9, "RPBE": -10}}}, "agreement_of_the_methods": "Each of the defect's volumes and slopes has 3 methods. Of the 3 that aren't close to zero, they agree on every sign, and their range is a median 21% of the largest size.", "series_in_PBEsol": {"hydrostatic_pressure": {"volume_change_%": [-1.5, 0.0, 1.5], "pressure_GPa": [5.41, 0.0, -5.01], "defect": {"change_in_formation_energy_meV": [32, 0, -33], "mean_distance_from_Pd_to_its_12_nearest_Ru_Å": [2.669, 2.684, 2.699]}}, "biaxial_strain_on_(0 0 1)": {"strain_%": [-2.0, -1.0, 0.0, 1.0, 2.0], "stress_GPa": [-16.55, -7.79, 0.0, 6.87, 12.88], "volume_change_per_unit_strain": 1.47, "defect": {"change_in_formation_energy_meV": [38, 21, 0, -24, -50], "mean_distance_from_Pd_to_its_12_nearest_Ru_Å": [2.655, 2.669, 2.684, 2.698, 2.713]}}, "uniaxial_stress_along_[1 0 0]": {"strain_%": [-1.0, 0.0, 1.0], "stress_GPa": [-5.65, 0.0, 5.15], "volume_change_per_unit_strain": 0.54, "defect": {"change_in_formation_energy_meV": [7, 0, -9], "mean_distance_from_Pd_to_its_12_nearest_Ru_Å": [2.678, 2.684, 2.689]}}}, "run_times": ["PBEsol relaxation, in the DFT code (96 atoms): 39 s on 32 vCPUs (AMD EPYC).", "PBEsol relaxation and search for lower states of the perfect supercell, in the DFT code (96 atoms): 78 s on 32 vCPUs (AMD EPYC).", "PBEsol relaxation and search for lower states, in the DFT code (96 atoms): 321 s on 32 vCPUs (AMD EPYC).", "PBEsol relaxations and searches for lower states under strain of the perfect supercell, in the DFT code, 3 runs (96 atoms): 152 to 347 s each on 32 vCPUs (AMD EPYC).", "PBEsol relaxations and searches for lower states under strain, in the DFT code, 3 runs (96 atoms): 683 to 1,475 s each on 32 vCPUs (AMD EPYC).", "r²SCAN relaxation and search for lower states of the perfect supercell, in the DFT code (96 atoms): 107 s on 32 vCPUs (AMD EPYC).", "r²SCAN relaxation and search for lower states, in the DFT code (96 atoms): 814 s on 32 vCPUs (AMD EPYC).", "RPBE relaxation and search for lower states of the perfect supercell, in the DFT code (96 atoms): 71 s on 32 vCPUs (AMD EPYC).", "RPBE relaxation and search for lower states, in the DFT code (96 atoms): 516 s on 32 vCPUs (AMD EPYC)."]}